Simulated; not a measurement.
{"formula": "Cs2Rb3IO6", "space_group": "C2/m", "property": "orbital make-up of the electronic states", "method": {"name": "r²SCAN, with Löwdin's projections of the states", "program": "our DFT code", "known_error": "In our tests on 61 crystals, our DFT code and VASP agreed within 0.05 eV on a centre and 1 point on a share nine times in ten, but another choice of orbitals often changes a share by 10 to 60% of itself, and typically moves a centre by 0.1 eV, or by 0.3 for an early metal's d and 0.7 for a metal's p."}, "notes": ["Our DFT code projects the states on free atoms' orbitals, made orthogonal by Löwdin's method, and our own script averages over energy, so counts and shares are approximate.", "A shell's centre is the mean energy of the middle 80% of its filled states, over all its element's atoms, and its marks are the means around their 10% and 90% points. Its count includes its share of the bonds, so a formally empty shell has one too.", "What a shell has below the lowest energy that is counted, as in the 2s bands of N, O and F, is left out, so its count can be short.", "Energies are from the valence-band top, and states are counted down to −12 eV, or −17 for Cs 5p and Rb 4p. A shell may have gaps between its marks, so its centre is a mean and needn't be a level. Weight in a distant band can pull a mark far out, and the centre too.", "The shares of the highest filled and the lowest empty state are means over any states that are degenerate with them. Those within 0.3 eV can differ, since a flatter band nearby can outweigh that state.", "The empty d shell of Cs isn't projected on, so the other atoms' shares take in part of that weight.", "These states are calculated without spin–orbit coupling, which would split Cs 5p, I 5p and Rb 4p.", "The remaining notes are on the crystal's structure and ground state.", "The gap in r²SCAN is typically 20 to 30% too narrow, by our tests."], "caution": "Some of these results are doubtful; see the notes after them.", "structure": {"cell": {"a": 6.804, "b": 11.67, "c": 6.737, "beta": 111.98}, "sites": [["Cs", "4g", 0, 0.3249, 0], ["Rb", "2a", 0, 0, 0], ["Rb", "4h", 0, 0.1655, 0.5], ["I", "2d", 0, 0.5, 0.5], ["O", "4i", 0.3362, 0, 0.6772], ["O", "8j", 0.1805, 0.3841, 0.6775]], "relaxed_in": "r²SCAN", "starting_structure": "a calculated one from the Open Quantum Materials Database"}, "values": {"filled_shells": {"Cs 5p": {"electrons_per_atom": 5.9, "centre_eV": -8.02, "lower_mark_eV": -8.7, "upper_mark_eV": -7.6}, "Rb 4p": {"electrons_per_atom": 6.0, "centre_eV": -10.13, "lower_mark_eV": -10.9, "upper_mark_eV": -9.5}, "I 5p": {"electrons_per_atom": 1.5, "centre_eV": -5.28, "lower_mark_eV": -5.4, "upper_mark_eV": -5.2}, "O 2p": {"electrons_per_atom": 5.2, "centre_eV": -1.57, "lower_mark_eV": -5.1, "upper_mark_eV": -0.1}}, "shares_within_0.3_eV_of_the_valence_band_top_percent": {"O 2p": 97, "the rest": 3}, "shares_within_0.3_eV_of_the_conduction_band_bottom_percent": {"O 2p": 23, "the rest": 77}, "shares_of_the_highest_filled_state_percent": {"O 2p": 97, "the rest": 3}, "shares_of_the_lowest_empty_state_percent": {"O 2p": 20, "the rest": 80}}, "ground_state": {"method": "r²SCAN", "program": "our DFT code", "energy_above_hull_meV_per_atom": 0, "magnetic_order": "none"}, "notes_on_the_results": {"notes": ["The highest energy at which Cs 5p holds most of the states is −7.59 eV, and the next band begins 2.20 eV above that. The highest energy at which Rb 4p holds most of the states is −9.39 eV, and the next band begins 0.50 eV above that.", "The rest of the states lies in shells that aren't named, such as most elements' outer s, or in no orbital, as between the atoms. At the conduction-band bottom it is so large that the named shells are a poor description. Most metals' empty p shells aren't projected on, so their neighbours' counts and shares take in part of that weight."]}, "run_times": {"this_property": ["Our DFT code, r²SCAN single point with density of states (12 atoms, 100 k-points, 900-point k-mesh for the density of states): 38 s on 16 vCPUs (Intel Xeon)."]}}